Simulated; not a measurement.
{"formula": "YPdAuIn", "space_group": "F-43m", "property": "orbital make-up of the electronic states", "method": {"name": "r²SCAN, with Löwdin's projections of the states", "program": "our DFT code", "known_error": "In our tests on 61 crystals, our DFT code and VASP agreed within 0.05 eV on a centre and 1 point on a share nine times in ten, but another choice of orbitals often changes a share by 10 to 60% of itself, and typically moves a centre by 0.1 eV, or by 0.3 for an early metal's d and 0.7 for a metal's p."}, "notes": ["Our DFT code projects the states on free atoms' orbitals, made orthogonal by Löwdin's method, and our own script averages over energy, so counts and shares are approximate.", "A shell's centre is the mean energy of the middle 80% of its filled states, over all its element's atoms, and its marks are the means around their 10% and 90% points. Its count includes its share of the bonds, so a formally empty shell has one too.", "Energies are from the Fermi level, and states are counted down to −12 eV, or −17 for Y 4d, In 5s and In 5p. A shell may have gaps between its marks, so its centre is a mean and needn't be a level. Weight in a distant band can pull a mark far out, and the centre too.", "Densities of states are of both spins, and are converged to about 5%, except beside narrow peaks and in dips. Those at the Fermi level are averaged over about 0.1 eV, so beside a steep edge they take in its tail.", "The rest of the states lies in shells that aren't named, such as most elements' outer s, or in no orbital, as between the atoms. Most metals' empty p shells aren't projected on, so their neighbours' counts and shares take in part of that weight.", "The d shell of Y is wide enough to take in part of the neighbours' states, so its weight in the filled states and at the Fermi level can be too high.", "These states are calculated without spin–orbit coupling, which would split Au 5d and In 5p."], "structure": {"cell": {"a": 6.853}, "sites": [["Y", "4a", 0, 0, 0], ["Pd", "4c", 0.25, 0.25, 0.25], ["Au", "4d", 0.75, 0.75, 0.75], ["In", "4b", 0.5, 0.5, 0.5]], "relaxed_in": "r²SCAN", "starting_structure": "a calculated one from the Materials Project"}, "values": {"filled_shells": {"Y 4d": {"electrons_per_atom": 2.1, "centre_eV": -2.89, "lower_mark_eV": -6.1, "upper_mark_eV": -0.3}, "Pd 4d": {"electrons_per_atom": 9.4, "centre_eV": -2.92, "lower_mark_eV": -4.1, "upper_mark_eV": -1.9}, "Au 5d": {"electrons_per_atom": 9.6, "centre_eV": -5.08, "lower_mark_eV": -5.7, "upper_mark_eV": -3.8}, "In 5s": {"electrons_per_atom": 1.2, "centre_eV": -6.02, "lower_mark_eV": -7.9, "upper_mark_eV": -1.6}, "In 5p": {"electrons_per_atom": 2.4, "centre_eV": -2.92, "lower_mark_eV": -5.7, "upper_mark_eV": -0.4}}, "states_at_the_fermi_level_per_eV_per_atom": 0.47, "mean_states_per_eV_per_atom_in_ranges_from_the_fermi_level": {"−1.5 to 0 eV": 0.47, "−0.3 to 0 eV": 0.46, "0 to 0.3 eV": 0.5, "0 to 1.5 eV": 0.33}, "shares_at_the_fermi_level_percent": {"Y 4d": 38, "In 5p": 30, "Pd 4d": 13, "Au 5d": 5, "In 5s": 2, "the rest": 12}, "states_at_the_fermi_level_per_eV_per_atom_of_its_element": {"Y 4d": 0.72, "Pd 4d": 0.25, "Au 5d": 0.1, "In 5s": 0.039, "In 5p": 0.57}}, "ground_state": {"method": "r²SCAN", "program": "our DFT code", "energy_above_hull_meV_per_atom": 41, "magnetic_order": "none"}, "notes_on_the_results": {"notes": ["Within 1.5 eV of the Fermi level the density of states, per eV and atom and averaged over about 0.1 eV, is highest (0.59) at the lower end of that range. Within 1.5 eV of the Fermi level it is lowest (0.21) at +1.15 eV."]}, "run_times": {"this_property": ["Our DFT code, r²SCAN single point with density of states (4 atoms, 9×9×9 k-mesh, 17×17×17 k-mesh for the density of states): 18 s on 4 vCPUs (AMD EPYC)."]}}